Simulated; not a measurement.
{"what": "The passage of one Sr atom through monolayer 1T-HfS₂ with two S vacancies, one in each face and as close as they can be.", "series": ["Metals through monolayer 1T-HfS₂ with two S vacancies, one in each face and as close as they can be (the metal changes)", "Sr through openings in monolayer 1T-HfS₂ (the opening changes)", "Sr through sheets with two chalcogen vacancies, one in each face and as close as they can be (the sheet changes)"], "method": "Plane-wave PAW DFT in our DFT code, with a smooth cutoff about 330 eV, Gaussian smearing of 0.01 eV, a dipole correction and a search for lower electronic states at each minimum and top. Structures, and every value that names no other method, are from r²SCAN+rVV10 on Γ alone, at its own lattice constant. The values of HSE06+rVV10, rev-vdW-DF2, RPBE are single points at those structures, and not their own minima or saddles. HSE06's rVV10 has our DFT code's own fitted damping. RPBE has no dispersion. Each value under energies includes the change that r²SCAN+rVV10 gave on a Γ-centred 3×3 k-mesh. The periodic cell is neutral, with one guest, and the sheet free-standing, with no substrate, metal film or field. Energies are static, with no zero-point or thermal terms, and with collinear spin and no spin–orbit coupling.", "search": "The learned potential PET-MAD-S 1.6 proposed the structures: it dropped the atom on up to ten spots of each face (or of one, where they're alike) and put it at 16 random places in the sheet, all within 3.4 Å of the defect's middle, and relaxed 11 ways through, of which 3 had their minima relaxed in DFT. The minima and tops given here were then relaxed in r²SCAN+rVV10, with every atom free and the cell fixed, the tops by a climbing elastic band. The atom was also dropped into the widest channel in r²SCAN+rVV10 itself. The path is the lowest over all those hops, which may be joined through copies by symmetry. Hops that looked far lower than the highest weren't climbed. No path was tried on which the atom stays behind in place of one of the sheet's, so a lower route may exist. The landings and the path were chosen on the coarser k-mesh. In choosing the deepest minimum, two more within 0.15 eV of the lowest were also compared on the finer one.", "lab_check": "The barriers are unchecked, as we found no measured one for a metal's passage through a known opening. Against related measurements, mostly on supported sheets or bulk crystals, r²SCAN+rVV10 missed two of our marks. Taking a top under the free atom's energy plus 0.3 eV as passable, it gave 4 of 5 reported outcomes (3 of them inferred with DFT's help), but not the only one that was blocked, Au at bilayer silica. For K on graphene it gave a binding 46% (0.46 eV) stronger, and a height just over 7% lower, than those on graphite, against marks of 25% and 7%. It met our marks on 6 bond lengths in graphene's holes (1.2% off on average; 4 are EXAFS fits of N-doped carbon powders) and on adatoms' sites and magnetism (5 of 6 right, but not Co's site).", "known_errors": "The search can miss a lower path or minimum. A second one, with other random starts and twice the effort, moved 5 of 58 random cases' barriers by over 0.1 eV: one down by 0.4 eV (53%), and four up by 8 to 14%. Another learned potential led DFT to a barrier over 0.1 eV lower in 2 of 27 (by 4 to 5%), and to such a deeper minimum in 1 of 28 (by 7% of its binding). Cells about twice as large moved 10 barriers by 0.05 eV on average (1.5% of their mean, but 45% of the smallest), and their binding energies by up to 7%, though the cases that depend most on the k-mesh weren't among them. In 4 cases VASP, on the same structures, differed by up to 0.02 eV in the barrier (at most 8%) and up to 0.13 eV in the binding energy (29% of that one).", "definitions": "A minimum counts if the guest has pulled none of the sheet's atoms from its place and lies within 4.2 Å of the defect's axis, or else only where no other was found. A landing is the lowest such one that an atom dropped from that side relaxed into, which can lie within the sheet, or at which the proposed paths stopped at over 1.9 Å from the middle on that side, if the way from there has the same top. A barrier is the path's top over that landing, so it leaves out the energy to get away again afterwards. The binding energy is the free atom's and the empty sheet's, less that of the deepest minimum that counts, which needn't lie on the path. A height is over the sheet's middle plane, as that lies about the atom. The solid metal is fcc Sr.", "empty_sheet": {"cell": "Hf16S30", "unstrained_lattice_constant_A": 3.633, "faces_are_alike": true, "widest_straight_channel_radius_to_the_nuclei_A": 2.2, "cell_moment_muB": {"r²SCAN+rVV10": 2.0, "HSE06+rVV10": 2.0, "rev-vdW-DF2": 2.0, "RPBE": 2.0}, "about_the_moments": "On the finer k-mesh r²SCAN+rVV10 gives the cell 1.78 μB, so these moments, and the splitting of any levels, come partly from the coarser one.", "highest_filled_and_lowest_empty_level_from_the_upper_vacuum_eV": {"r²SCAN+rVV10": [-5.05, -4.95], "HSE06+rVV10": [-5.07, -4.81]}, "about": "This is the lowest form that was found from starts near the plain cut. One whose atoms have hopped to other sites could be lower.", "largest_move_as_the_opening_relaxed_A": 0.38}, "free_atom_moment_muB": {"r²SCAN+rVV10": 0.0, "HSE06+rVV10": 0.0, "rev-vdW-DF2": 0.0, "RPBE": 0.0}, "outcome": "In r²SCAN+rVV10 the cell's moment is 2 μB at the upper landing and 0 at the top, so the barrier assumes that the spin changes freely on the way.", "energies": {"barrier_from_above_eV": {"r²SCAN+rVV10": 2.11, "HSE06+rVV10": 2.18, "rev-vdW-DF2": 1.84, "RPBE": 1.91}, "binding_energy_eV": {"r²SCAN+rVV10": 3.41, "HSE06+rVV10": 3.25, "rev-vdW-DF2": 2.97, "RPBE": 2.59}, "top_over_the_free_atom_eV": {"r²SCAN+rVV10": -1.3, "HSE06+rVV10": -1.07, "rev-vdW-DF2": -1.13, "RPBE": -0.68}, "deepest_minimum_over_the_solid_metal_eV": {"r²SCAN+rVV10": -1.44}, "top_over_the_solid_metal_eV": {"r²SCAN+rVV10": 0.68}, "deepest_minimum_over_an_adatom_on_the_perfect_sheet_eV": {"r²SCAN+rVV10": 0.26, "HSE06+rVV10": 0.07, "rev-vdW-DF2": 0.42, "RPBE": 0.31}, "top_over_an_adatom_on_the_perfect_sheet_eV": {"r²SCAN+rVV10": 2.37, "HSE06+rVV10": 2.25, "rev-vdW-DF2": 2.26, "RPBE": 2.23}}, "agreement": {"barrier_from_above": "The 4 functionals span 0.34 eV (16% of r²SCAN+rVV10's value), and agree on the sign.", "binding_energy": "The 4 functionals span 0.82 eV (24% of r²SCAN+rVV10's value), and agree on the sign.", "top_over_the_free_atom": "The 4 functionals span 0.62 eV (48% of r²SCAN+rVV10's value), and agree on the sign."}, "rates": {"about": "log₁₀ of the passages a second of an atom at the upper landing, by Arrhenius's law with an assumed, and not calculated, attempt frequency of 10¹³ per second. It leaves out getting away on the far side, and the atom's leaving by easier ways.", "at_100_C": {"r²SCAN+rVV10": -15.5, "HSE06+rVV10": -16.4, "rev-vdW-DF2": -11.9, "RPBE": -12.8, "spread_in_decades": 4.6}, "at_400_C": {"r²SCAN+rVV10": -2.8, "HSE06+rVV10": -3.3, "rev-vdW-DF2": -0.8, "RPBE": -1.3, "spread_in_decades": 2.5}}, "landing_from_above": {"height_A": 2.9, "nearest_neighbours_A": {"S": [2.82, 2.93], "Hf": [3.54, 3.56]}, "guest_hirshfeld_moment_muB": 0.04, "guest_bader_charge_e": 1.47, "largest_move_of_a_sheet_atom_A": 0.3, "cell_moment_muB": {"r²SCAN+rVV10": 2.0, "HSE06+rVV10": 2.0, "rev-vdW-DF2": 2.0, "RPBE": 2.0}, "about_the_moments": "On the finer k-mesh r²SCAN+rVV10 gives the cell 1.78 μB, so these moments, and the splitting of any levels, come partly from the coarser one.", "highest_filled_and_lowest_empty_level_from_the_upper_vacuum_eV": {"r²SCAN+rVV10": [-3.9, -3.8], "HSE06+rVV10": [-3.96, -3.68]}}, "top_of_the_path": {"height_A": -1.83, "nearest_neighbours_A": {"S": [2.94, 3.01, 3.06, 3.06], "Hf": [3.44, 3.81, 3.83]}, "guest_hirshfeld_moment_muB": 0.0, "guest_bader_charge_e": 1.56, "sheet_bonds_opened": ["Hf–S from 2.46 to 3.74 Å", "Hf–S from 2.63 to 4.23 Å"], "sheet_bonds_made": ["Hf–S from 4.19 to 2.43 Å"], "largest_move_of_a_sheet_atom_A": 2.26, "cell_moment_muB": {"r²SCAN+rVV10": 0.0, "HSE06+rVV10": 0.0, "rev-vdW-DF2": 0.0, "RPBE": 0.0}, "highest_filled_and_lowest_empty_level_from_the_upper_vacuum_eV": {"r²SCAN+rVV10": [-5.03, -4.82], "HSE06+rVV10": [-5.1, -4.69]}, "energy_of_bending_the_sheet_alone_eV": 3.12}, "path": {"about": "From above to below, in r²SCAN+rVV10, without the finer mesh. Energies count from the landing from above, and the images' include the smearing's entropy.", "steps": [{"minimum_eV": 0.0, "height_A": 2.9, "nearest_neighbours_A": {"S": [2.82, 2.93], "Hf": [3.54, 3.56]}}, {"hop": "not climbed, as it looked far lower than the highest"}, {"minimum_eV": 0.06, "height_A": 2.78, "nearest_neighbours_A": {"S": [2.87, 2.87], "Hf": [3.52, 3.52]}}, {"hop": "climbed", "top_eV": 2.16, "images_height_A": [2.78, 2.54, 2.32, 1.13, -0.45, -1.01, -1.83, -2.06, -2.63], "images_eV": [0.06, 1.11, 1.4, 1.94, 1.97, 1.88, 2.16, 1.59, 1.2], "images_cell_moment_muB": [2.0, 0.0, 0.0, 2.0, 2.0, 2.0, 0.0, 0.0, 2.0], "its_dips_relaxed": [{"minimum_eV": 1.8, "height_A": -0.95, "nearest_neighbours_A": {"S": [2.93, 3.0, 3.04, 3.1, 3.16], "Hf": [3.25, 3.6, 3.65]}}]}, {"minimum_eV": 1.2, "height_A": -2.63, "nearest_neighbours_A": {"S": [2.85, 2.88, 2.99, 3.18], "Hf": [3.37, 3.82]}}, {"hop": "climbed", "top_eV": 1.24, "images_height_A": [-2.63, -2.63, -1.93, -2.12, -2.12, -3.06, -2.51, -2.86, -2.78], "images_eV": [1.2, 1.24, 0.8, 0.88, 0.89, 0.54, 0.27, 0.02, 0.06], "images_cell_moment_muB": [2.0, 2.0, 0.0, 0.0, 0.0, 0.0, 0.0, 2.0, 2.0], "its_dips_relaxed": [{"minimum_eV": 0.24, "height_A": -2.53, "nearest_neighbours_A": {"S": [2.83, 2.83, 3.11], "Hf": [3.46, 3.46]}}]}, {"minimum_eV": 0.06, "height_A": -2.78, "nearest_neighbours_A": {"S": [2.87, 2.87], "Hf": [3.52, 3.52]}}, {"hop": "not climbed, as it looked far lower than the highest"}, {"minimum_eV": 0.0, "height_A": -2.9, "nearest_neighbours_A": {"S": [2.82, 2.93], "Hf": [3.54, 3.56]}}], "crosses_this_far_from_the_axis_A": 1.0}, "structures": {"about": "Cartesian positions in Å, from r²SCAN+rVV10, of the guest and of 24 of the sheet's atoms about its way.", "cell": [[14.533, 0.0, 0.0], [-7.267, 12.586, 0.0], [0.0, 0.0, 17.0]], "empty": ["Hf -1.06 1.83 0.00", "Hf -2.77 4.80 0.00", "S -0.89 3.70 1.48", "S -2.76 2.62 -1.48", "Hf 1.06 -1.83 0.00", "S 2.75 -2.62 1.48", "S 0.89 -3.70 -1.48", "Hf 2.98 1.72 -0.24", "S 4.49 0.56 1.36", "S 2.60 -0.50 -1.38", "Hf 0.92 4.74 -0.04", "S 2.73 3.61 1.36", "S 0.87 2.50 -1.38", "Hf 4.57 -1.57 -0.05", "S 4.68 2.70 -1.57", "S -4.68 -2.70 1.57", "Hf -4.57 1.57 0.05", "S -2.60 0.50 1.38", "S -4.49 -0.56 -1.36", "S -4.53 3.67 1.47", "Hf -0.92 -4.74 0.05", "Hf -2.97 -1.72 0.24", "S -0.87 -2.50 1.38", "S -2.73 -3.61 -1.36"], "landing_from_above": ["Sr 1.08 1.69 2.69", "Hf -0.92 1.68 -0.23", "Hf -2.76 4.73 0.02", "S -0.80 3.55 1.42", "S -2.79 2.64 -1.46", "Hf 1.01 -1.66 -0.05", "S 2.70 -2.52 1.47", "S 0.89 -3.67 -1.39", "Hf 2.80 1.61 -0.42", "S 4.35 0.56 1.34", "S 2.67 -0.58 -1.57", "Hf 0.92 4.76 -0.13", "S 2.69 3.56 1.34", "S 0.88 2.63 -1.65", "Hf 4.57 -1.58 -0.05", "S 4.67 2.70 -1.53", "S -4.63 -2.68 1.59", "Hf -4.54 1.58 0.08", "S -2.52 0.53 1.36", "S -4.48 -0.54 -1.34", "S -4.49 3.66 1.54", "Hf -0.91 -4.74 0.10", "Hf -2.93 -1.69 0.23", "S -0.84 -2.48 1.43", "S -2.70 -3.61 -1.34"], "top_of_the_path": ["Sr -0.67 0.13 -1.99", "Hf -1.33 3.47 -1.53", "Hf -2.83 5.03 0.45", "S -0.92 3.49 0.95", "S -2.94 2.02 -2.52", "Hf 1.00 -2.12 0.63", "S 2.92 -2.65 1.94", "S 0.84 -3.67 -1.21", "Hf 2.94 1.82 -0.26", "S 4.53 0.69 1.33", "S 2.12 -0.49 -0.86", "Hf 1.03 4.76 -0.03", "S 2.75 3.59 1.40", "S 1.00 2.68 -1.69", "Hf 4.50 -1.59 0.22", "S 4.69 2.69 -1.61", "S -4.76 -2.72 1.64", "Hf -4.36 1.46 -0.40", "S -2.12 0.47 0.55", "S -4.49 -0.84 -1.46", "S -4.44 3.39 1.32", "Hf -0.89 -4.83 0.28", "Hf -2.97 -1.82 0.35", "S -1.05 -2.72 1.78", "S -2.64 -3.66 -1.22"]}, "run_times": ["relaxation with r²SCAN+rVV10 in our DFT code (3 atoms): 8 s on 8 vCPUs (AMD EPYC).", "starting structures, relaxed by the learned potential PET-MAD-S 1.6 (46 atoms): 45 s on 4 vCPUs (AMD EPYC).", "r²SCAN+rVV10 relaxations in our DFT code, with searches for lower electronic states, 30 runs (46 to 47 atoms): 131 to 911 s each on 16 vCPUs (AMD EPYC, AMD EPYC 9755, Intel Xeon, Intel Xeon 6975P-C).", "a search for resting places and paths, by the learned potential PET-MAD-S 1.6 (47 atoms): 866 s on 8 vCPUs (AMD EPYC).", "r²SCAN+rVV10 climbing elastic band in our DFT code, with a search for lower electronic states at its top, 8 runs (47 atoms): 931 to 11,042 s each on 16 vCPUs (AMD EPYC, Intel Xeon).", "single points in our DFT code, with searches for lower electronic states, by r²SCAN+rVV10, rev-vdW-DF2, RPBE, 6 runs (1 to 47 atoms): 48 to 1,100 s each on 16 vCPUs (AMD EPYC, AMD EPYC 9755, Intel Xeon 6975P-C).", "HSE06+rVV10 single point in our DFT code, started from r²SCAN+rVV10's, with searches for lower electronic states, 2 runs (47 atoms): 26 to 35 s each on one H100.", "single points in our DFT code, with searches for lower electronic states, by r²SCAN+rVV10 (46 atoms): 167 s on 16 vCPUs (Intel Xeon 6975P-C).", "HSE06+rVV10 single point in our DFT code, started from r²SCAN+rVV10's, with searches for lower electronic states, 2 runs (1 to 46 atoms): 14 to 52 s each on one H200.", "r²SCAN+rVV10 relaxation of the solid metal in our DFT code (1 atoms): 120 s on 8 vCPUs (AMD EPYC)."]}